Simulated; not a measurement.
{"formula": "KPbFe2Cl8", "space_group": "P1", "property": "relaxed structure and formation energy", "method": {"name": "r²SCAN+U+rVV10 (U = 2.5 eV on Fe)", "program": "dft", "known_error": "On oxides and halides with a U in our tests, it missed measured formation enthalpies by 0.03 eV per atom and volumes by 2% on average. Its competing phases and elements may have used any of our builds. Put on one zero, their energies agreed within 0.13 meV per atom in nine of ten, but about one magnetic run in fifty ended in another state."}, "notes": ["A learned potential took the relaxation's first steps, and DFT finished it. No distortion of lower symmetry was looked for, except any that an order of spins or orbitals brings, so the crystal may be unstable against one.", "The values with spin–orbit coupling rest on a further run, with no atom moved and the spins started along c. All the others leave it out. In our tests on four compounds of Pb, formation energies lay 0.12 eV per atom below measured enthalpies on average without the coupling, and 0.03 below with it.", "The hull is built from a list of measured and predicted phases of these elements, in the same method. Most of those were relaxed by a learned potential and then loosely by DFT, which in a few left the potential's cell as it was.", "The energies of the metals with a U, and of O₂, F₂ and Cl₂, each have a shift that is fitted to measured formation enthalpies.", "A label such as Fe1 counts that element's sites, in the structure's order.", "The formation energy is relative to bcc K, fcc Pb, Fe's fitted energy and Cl₂'s fitted energy.", "Our list of phases has no other structure of this formula, so none was compared.", "Its gap is called direct or indirect in the zone of the magnetic cell, which is twice as large as the crystal's primitive cell and folds its bands.", "In our tests on five chlorides and bromides, the gap in r²SCAN with a U was up to 1.5 eV too narrow.", "r²SCAN+U+rVV10 can choose the wrong magnetic order, or give one to a crystal that really has none.", "With a U, an order of the d orbitals can distort a crystal far more than it really does."], "caution": "Some of these results are doubtful; see the notes after them.", "values": {"formation_energy_eV_per_atom": -1.329, "energy_above_hull_meV_per_atom": 69, "band_gap_eV": 1.34, "gap_is_direct": true, "least_direct_gap_eV": 1.34, "density_g_per_cm3": 3.19, "volume_Å3_per_atom": 27.81, "magnetic_order": "antiferromagnetic", "kind_of_order_is_decided_in_this_method": true, "net_moment_μB_per_formula_unit": 0.0, "formation_energy_with_spin_orbit_eV_per_atom": -1.302, "band_gap_with_spin_orbit_eV": 1.34, "dimensions_of_bonding": 3, "is_polar": true, "nearest_neighbours_Å": {"Fe–Cl": 2.21, "Pb–Cl": 2.77, "K–Cl": 3.04}, "neighbours": {"K": "8 Cl at 3.04 to 3.57 Å", "Pb": "7 Cl at 2.77 to 3.36 Å [1 more Cl at 3.47 Å]", "Fe1": "5 Cl (4 at 2.21 to 2.24 and 1 at 3.08 Å)", "Fe2": "5 Cl at 2.26 to 2.68 Å", "Cl1 and Cl8": "1 Fe at 2.23 to 2.36 Å, 1 Pb at 2.77 to 3.06 Å and 1 K at 3.04 to 3.09 Å", "Cl2": "2 Fe at 2.60 and 2.68 Å, 1 Pb at 2.81 Å and 1 K at 3.38 Å", "Cl3": "1 Fe at 2.24 Å and 2 Pb at 3.20 and 3.36 Å", "Cl4 and Cl6": "1 Fe at 2.21 to 2.26 Å and 2 K at 3.12 to 3.25 Å", "Cl5": "1 Fe at 2.36 Å and 2 Pb at 2.95 and 2.97 Å", "Cl7": "2 Fe at 2.21 and 3.08 Å (162° apart) and 1 K at 3.57 Å"}, "lowest_mixture_of_other_formulas": [{"formula": "KFeCl4", "space_group": "P2_1/c", "share_of_atoms": 0.5, "formation_energy_eV_per_atom": -1.492, "structure_is_from": "the Materials Project"}, {"formula": "FeCl2", "space_group": "C2/m", "share_of_atoms": 0.25, "formation_energy_eV_per_atom": -1.217, "structure_is_from": "the Materials Project"}, {"formula": "PbCl2", "space_group": "Pnma", "share_of_atoms": 0.25, "formation_energy_eV_per_atom": -1.389, "structure_is_from": "the Materials Project"}], "energy_above_that_mixture_meV_per_atom": 69}, "structure": {"cell": {"a": 5.226, "b": 6.69, "c": 10.251, "alpha": 88.97, "beta": 89.56, "gamma": 68.65}, "sites": [["K", "1a", 0, 0, 0], ["Pb", "1a", 0.0124, 0.9814, 0.5318], ["Fe", "1a", 0.2061, 0.4105, 0.2663], ["Fe", "1a", 0.6841, 0.6266, 0.755], ["Cl", "1a", 0.1149, 0.763, 0.2666], ["Cl", "1a", 0.153, 0.6783, 0.7374], ["Cl", "1a", 0.3544, 0.2822, 0.4666], ["Cl", "1a", 0.3655, 0.2741, 0.0748], ["Cl", "1a", 0.6185, 0.7576, 0.5378], ["Cl", "1a", 0.6273, 0.7315, 0.9649], ["Cl", "1a", 0.819, 0.3471, 0.2731], ["Cl", "1a", 0.8381, 0.2488, 0.7435]], "relaxed_in": "r²SCAN+U+rVV10 (U = 2.5 eV on Fe)", "before_relaxation": {"source": "a calculated one from the Alexandria database", "space_group": "C2/m", "cell": {"a": 10.917, "b": 7.544, "c": 9.682, "beta": 93.29}, "sites": [["K", "2a", 0, 0, 0], ["Pb", "2c", 0, 0, 0.5], ["Fe", "4i", 0.3787, 0, 0.7306], ["Cl", "4i", 0.2666, 0, 0.5284], ["Cl", "4i", 0.2847, 0, 0.9256], ["Cl", "8j", 0.0021, 0.2553, 0.7291]]}}, "notes_on_the_results": {"notes": ["The crystal's relaxation began in space group C2/m with 12 atoms in the primitive cell, and didn't keep that symmetry.", "Through its 7 Cl, Pb shares edges with 2 Pb and 2 Fe, and corners with 4 Fe. Through its 5 Cl, Fe1 shares corners with 3 Pb and 2 Fe (Fe–Cl–Fe 162°). Through its 5 Cl, Fe2 shares edges with 2 Pb, and corners with 1 Pb and 2 Fe (Fe–Cl–Fe 164°). That count leaves out K.", "Occupations of the d shells' natural orbitals, out of 1 for each spin, with U = 2.5 eV on Fe: Fe1, majority 1.00 × 4, 0.99 and minority 0.29, 0.23, 0.21, 0.12, 0.11; Fe2, majority 1.00 × 4, 0.99 and minority 0.99, 0.13, 0.08, 0.05, 0.04.", "The electrons with a U may settle in several states, and this is the lowest that a search found in this cell. The orbitals with a U have less symmetry than the starting structure, and the atoms were free to follow."]}, "run_times": {"relaxation_and_ground_state": ["The learned potential PET-OMat, first guess at the structure, which DFT may not use (12 atoms): 8 s on 4 vCPUs (Intel Xeon).", "r²SCAN+U+rVV10 single point, 4 runs (12 atoms): from 19 s to 34 s (both of those: 30 k-points, spin-polarised) on 4 vCPUs, summing to 92 s.", "r²SCAN+U+rVV10 single point, 66 runs: from 6 s (12 atoms, 32 k-points, spin-polarised, light settings) to 2.2 min (24 atoms, 64 k-points, spin-polarised, light settings) on 16 vCPUs, summing to 28 min.", "r²SCAN+U+rVV10 search for the lowest filling of the orbitals, 2 runs (12 atoms, spin-polarised, light settings): 5.8 min (9 k-points) and 6.5 min (12 k-points) on 4 vCPUs (Intel Xeon).", "r²SCAN+U+rVV10 search for the lowest filling of the orbitals (24 atoms, 6 k-points, spin-polarised, light settings): 56 s on 16 vCPUs (Intel Xeon).", "r²SCAN+U+rVV10 relaxation, 17 runs (spin-polarised): from 9 s (12 atoms, 108 k-points, 2 steps) to 4.7 min (24 atoms, 63 k-points, 10 steps) on 16 vCPUs, summing to 25 min.", "r²SCAN+U+rVV10 single point, 9 runs (spin-polarised, light settings): from 23 s (12 atoms, 96 k-points) to 4.2 min (24 atoms, 50 k-points) on 16 vCPUs, summing to 11 min.", "r²SCAN+U+rVV10 single point with band energies, 3 runs (24 atoms, spin-polarised): from 35 s (12 k-points, bands at 14 k-points) to 2.8 min (72 k-points, bands at 84 k-points) on 16 vCPUs, summing to 4.4 min.", "r²SCAN+U+rVV10+SOC single point with band energies (24 atoms, 12 k-points, bands at 14 k-points): 53 s on 16 vCPUs (AMD EPYC).", "Together these used 20 vCPU-hours."]}}